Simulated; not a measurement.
{"material": "monolayer α-In₂Se₃ (octahedral In down) on In(001)", "family": "contacts to monolayer semiconductors", "design": {"channel": "octa-down-In2Se3", "contact": "In", "face": "(001)"}, "system": "monolayer α-In₂Se₃ (octahedral In down) on In(001)", "channel": "α-In₂Se₃ (octahedral In down)", "contact": "In", "contact_structure": "body-centred tetragonal", "contact_face": "(001)", "method": "One unstrained sheet on a slab of the contact, relaxed in r²SCAN+rVV10 by our DFT code, with 0.1 eV of Gaussian smearing, from a structure that the learned potential PET-MAD had chosen and relaxed. The Fermi level and the electrostatic potential are from r²SCAN+rVV10 single points in our DFT code. The work of separation is from r²SCAN+rVV10 single points on the whole and its two parts, in our DFT code. The free sheet's HSE06 band edges, from our DFT code, with corrections for spin–orbit coupling and the k-mesh from r²SCAN+rVV10 in VASP 6.6.1 (our patched build), are placed by the electrostatic potential at the sheet's innermost atoms. The values are the cells' weighted mean. The sheet can shift the work function even of this contact's underside, so that is taken from a single point on each bare slab, with the contact's atoms left in place, in r²SCAN+rVV10 in our DFT code. The change in the vacuum level is counted from that bare underside too, so it includes any change that the sheet makes by moving the contact's top atoms.", "check_against_measurements": {"summary": "Against published spectra of 18 monolayers on clean conductors (such as those of Bruix et al.), hole barriers were 0.20 eV off (root mean square, and 0.64 at worst), and the change from one channel to another 0.13 eV off, while three monolayer transistors' electron barriers (Xing et al. and Liu et al.) were 0.16 to 0.63 eV under the calculated ones. The change from one contact to another is much less sure: in those spectra it was 0.23 eV off, no better than predicting no change (0.20), and in devices, mostly of thicker flakes that were calculated as one sheet, it was 0.34 eV off against 0.42, a gain that rests on one laboratory's series, with only 5 of 14 large calculated changes measured at half their size or more. One more measured contact gave no result, as its relaxation didn't settle. A later comparison, with one spectrum each of MoSSe, WSSe, PtTe₂, phosphorene, arsenene and PbI₂ (such as that of Sakano et al.), was worse: their hole barriers were 0.38 eV off (0.73 for phosphorene), and a change of channel 0.41 eV, against 0.73 for predicting none. Beyond those, only the dichalcogenides of Mo and W, PtSe₂, InSe and GaSe were compared. The other properties, the metallic compounds and most of the other contacts weren't.", "properties": {"electron barrier": {"bar": "missed, with an error of 0.23 eV in a change of contact in spectra, against 0.20 for predicting no change, though it met the bar in devices and, over all the spectra, for a change of channel", "least_change_taken_as_resolved": "0.45 eV"}, "hole barrier": {"bar": "missed, with an error of 0.23 eV in a change of contact in spectra, against 0.20 for predicting no change, though it met the bar in devices and, over all the spectra, for a change of channel", "least_change_taken_as_resolved": "0.45 eV"}}, "failed": {"a barrier's change between two contacts, against spectra": "an error in a change of 0.23 eV, against a bar of 0.40 and 0.20 for predicting no change, though it beat that against devices"}}, "limits": "This is an ideal, clean and static contact to an undoped sheet, unlike a metal that is evaporated straight onto one. The free sheet's edges are moved rigidly, which leaves out the contact's screening of the gap and the mixing of their states. Barriers read from transistors can be far lower. Only pure Fe, Co and Ni have spin, and no charge density wave is looked for, though a contact's free top layer can relax into one. A thin slab's work function and the change in its vacuum level swing with its thickness, and the sheet can settle differently on each slab. Here the two slabs' changes are 0.01 eV apart (0.2% of the work function).", "notes": ["its edges are moved with the potential at its middle, so once carriers enter a band that lies on one side, the barriers can be off by about 0.3 eV"], "definitions": "The electron barrier is the sheet's conduction edge less the Fermi level, and the hole barrier the Fermi level less its valence edge. The spacing is between the two facing planes of atoms. The work of separation parts the two without letting either relax.", "free_sheet": {"structure": "α", "lattice_A": [4.028, 4.028], "ionisation_energy_eV": 6.893, "electron_affinity_eV": 5.355}, "values": {"electron_barrier_eV": null, "hole_barrier_eV": null, "work_function_of_slab_underside_eV": 3.95, "vacuum_level_change_on_adding_sheet_eV": -0.137, "rigid_work_of_separation_J_per_m2": 0.504, "spacing_between_outer_planes_A": 2.951}, "cells": [{"contact_thickness": "4 planes", "contact_strains": [0.012, -0.0202], "area_A2": 224.8, "weight": 0.5, "values": {"electron_barrier_eV": null, "hole_barrier_eV": null, "work_function_of_slab_underside_eV": 3.943, "vacuum_level_change_on_adding_sheet_eV": -0.14, "rigid_work_of_separation_J_per_m2": 0.48, "spacing_between_outer_planes_A": 2.993}, "largest_force_eV_per_A": 0.012, "structure_from_learned_potential": {"cell_A": [[-4.028, 13.953, 0.0], [-16.111, 0.0, 0.0], [0.0, 0.0, 31.34]], "symbols": ["Se", "In", "Se", "In", "Se", "Se", "In", "Se", "In", "Se", "Se", "In", "Se", "In", "Se", "Se", "In", "Se", "In", "Se", "Se", "In", "Se", "In", "Se", "Se", "In", "Se", "In", "Se", "Se", "In", "Se", "In", "Se", "Se", "In", "Se", "In", "Se", "Se", "In", "Se", "In", "Se", "Se", "In", "Se", "In", "Se", "Se", "In", "Se", "In", "Se", "Se", "In", "Se", "In", "Se", "Se", "In", "Se", "In", "Se", "Se", "In", "Se", "In", "Se", "Se", "In", "Se", "In", "Se", "Se", "In", "Se", "In", "Se", "In", "In", "In", "In", "In", "In", "In", "In", "In", "In", "In", "In", "In", "In", "In", "In", "In", "In", "In", "In", "In", "In", "In", "In", "In", "In", "In", "In", "In", "In", "In", "In", "In", "In", "In", "In", "In", "In", "In", "In", "In", "In", "In", "In", "In", "In", "In", "In", "In", "In", "In", "In", "In", "In", "In", "In", "In", "In", "In", "In", "In", "In", "In", "In", "In", "In", "In", "In", "In", "In", "In", "In", "In", "In", "In", "In", "In", "In", "In", "In", "In", "In", "In", "In", "In", "In", "In", "In"], "positions_A": [[-25.213, 9.36, 24.328], [-25.214, 11.685, 23.1], [-25.203, 11.688, 20.56], [-23.195, 10.517, 18.918], [-25.211, 9.354, 17.536], [-27.223, 12.848, 24.329], [-27.227, 15.171, 23.097], [-27.224, 15.172, 20.559], [-25.196, 14.015, 18.934], [-27.228, 12.846, 17.568], [-29.235, 16.334, 24.329], [-29.242, 18.659, 23.101], [-29.233, 18.661, 20.562], [-27.195, 17.508, 18.939], [-29.248, 16.335, 17.592], [-31.252, 19.821, 24.329], [-31.256, 22.148, 23.108], [-31.244, 22.147, 20.568], [-29.21, 20.996, 18.942], [-31.261, 19.827, 17.575], [-21.185, 9.359, 24.329], [-21.187, 11.683, 23.099], [-21.194, 11.691, 20.558], [-19.195, 10.525, 18.934], [-21.183, 9.352, 17.523], [-23.198, 12.844, 24.328], [-23.202, 15.17, 23.102], [-23.193, 15.174, 20.561], [-21.189, 14.009, 18.918], [-23.202, 12.843, 17.525], [-25.214, 16.332, 24.328], [-25.216, 18.659, 23.106], [-25.198, 18.662, 20.565], [-23.197, 17.486, 18.914], [-25.217, 16.328, 17.527], [-27.23, 19.822, 24.328], [-27.229, 22.149, 23.104], [-27.21, 22.155, 20.564], [-25.214, 20.972, 18.917], [-27.228, 19.813, 17.526], [-17.155, 9.357, 24.329], [-17.157, 11.685, 23.107], [-17.162, 11.676, 20.567], [-15.138, 10.532, 18.936], [-17.165, 9.361, 17.568], [-19.172, 12.842, 24.331], [-19.171, 15.172, 23.118], [-19.178, 15.161, 20.577], [-17.168, 13.994, 18.954], [-19.171, 12.85, 17.534], [-21.188, 16.331, 24.336], [-21.185, 18.66, 23.119], [-21.199, 18.658, 20.578], [-19.202, 17.476, 18.969], [-21.178, 16.334, 17.525], [-23.201, 19.823, 24.334], [-23.2, 22.148, 23.108], [-23.215, 22.157, 20.567], [-21.221, 20.977, 18.963], [-23.192, 19.817, 17.528], [-13.13, 9.355, 24.332], [-13.129, 11.684, 23.115], [-13.127, 11.68, 20.574], [-11.109, 10.52, 18.948], [-13.131, 9.369, 17.542], [-15.143, 12.842, 24.339], [-15.142, 15.168, 23.119], [-15.153, 15.173, 20.58], [-13.149, 14.003, 18.961], [-15.147, 12.854, 17.545], [-17.155, 16.334, 24.34], [-17.157, 18.656, 23.111], [-17.172, 18.671, 20.574], [-15.16, 17.509, 18.97], [-17.159, 16.338, 17.585], [-19.167, 19.825, 24.333], [-19.172, 22.148, 23.103], [-19.181, 22.155, 20.564], [-17.155, 21.011, 18.946], [-19.178, 19.826, 17.598], [0.016, -0.02, 14.58], [-2.014, 6.966, 14.524], [-2.546, 3.79, 14.519], [-3.093, 0.644, 14.57], [-4.568, 10.778, 14.567], [-5.123, 7.605, 14.507], [-5.646, 4.45, 14.592], [-6.223, 1.264, 14.518], [-7.692, 11.413, 14.538], [-8.212, 8.238, 14.603], [-8.781, 5.062, 14.492], [-9.332, 1.893, 14.654], [-10.781, 12.042, 14.652], [-11.324, 8.873, 14.504], [-11.901, 5.696, 14.618], [-12.439, 2.517, 14.63], [-13.876, 12.669, 14.55], [-14.461, 9.484, 14.542], [-15.014, 6.328, 14.661], [-15.544, 3.155, 14.462], [-17.008, 13.282, 14.477], [-17.57, 10.128, 14.654], [-18.858, 12.05, 11.982], [-16.844, 5.074, 11.982], [-1.282, 1.903, 11.982], [-5.859, 12.684, 11.982], [-3.296, 8.879, 11.982], [-3.845, 5.708, 11.982], [-4.394, 2.537, 11.982], [-8.971, 13.319, 11.982], [-6.408, 9.513, 11.982], [-6.957, 6.342, 11.982], [-7.506, 3.171, 11.982], [-8.056, 0.0, 11.982], [-9.52, 10.148, 11.982], [-10.07, 6.976, 11.982], [-10.619, 3.805, 11.982], [-11.168, 0.634, 11.982], [-12.633, 10.782, 11.982], [-13.182, 7.611, 11.982], [-13.731, 4.44, 11.982], [-14.28, 1.268, 11.982], [-15.745, 11.416, 11.982], [-16.294, 8.245, 11.982], [-17.576, 10.148, 9.502], [-15.562, 3.171, 9.502], [0.0, 0.0, 9.502], [-4.577, 10.782, 9.502], [-2.014, 6.976, 9.502], [-2.563, 3.805, 9.502], [-3.112, 0.634, 9.502], [-7.69, 11.416, 9.502], [-5.126, 7.611, 9.502], [-5.676, 4.44, 9.502], [-6.225, 1.268, 9.502], [-10.802, 12.05, 9.502], [-8.239, 8.245, 9.502], [-8.788, 5.074, 9.502], [-9.337, 1.903, 9.502], [-13.914, 12.684, 9.502], [-11.351, 8.879, 9.502], [-11.9, 5.708, 9.502], [-12.45, 2.537, 9.502], [-17.027, 13.319, 9.502], [-14.464, 9.513, 9.502], [-15.013, 6.342, 9.502], [-16.294, 8.245, 7.0], [-14.28, 1.268, 7.0], [-18.858, 12.05, 7.0], [-3.296, 8.879, 7.0], [-16.844, 5.074, 7.0], [-1.282, 1.903, 7.0], [-5.859, 12.684, 7.0], [-6.408, 9.513, 7.0], [-3.845, 5.708, 7.0], [-4.394, 2.537, 7.0], [-8.971, 13.319, 7.0], [-9.52, 10.148, 7.0], [-6.957, 6.342, 7.0], [-7.506, 3.171, 7.0], [-8.056, 0.0, 7.0], [-12.633, 10.782, 7.0], [-10.07, 6.976, 7.0], [-10.619, 3.805, 7.0], [-11.168, 0.634, 7.0], [-15.745, 11.416, 7.0], [-13.182, 7.611, 7.0], [-13.731, 4.44, 7.0]]}, "structure_after_dft": {"cell_A": [[-4.028, 13.953, 0.0], [-16.111, 0.0, 0.0], [0.0, 0.0, 31.34]], "symbols": ["Se", "In", "Se", "In", "Se", "Se", "In", "Se", "In", "Se", "Se", "In", "Se", "In", "Se", "Se", "In", "Se", "In", "Se", "Se", "In", "Se", "In", "Se", "Se", "In", "Se", "In", "Se", "Se", "In", "Se", "In", "Se", "Se", "In", "Se", "In", "Se", "Se", "In", "Se", "In", "Se", "Se", "In", "Se", "In", "Se", "Se", "In", "Se", "In", "Se", "Se", "In", "Se", "In", "Se", "Se", "In", "Se", "In", "Se", "Se", "In", "Se", "In", "Se", "Se", "In", "Se", "In", "Se", "Se", "In", "Se", "In", "Se", "In", "In", "In", "In", "In", "In", "In", "In", "In", "In", "In", "In", "In", "In", "In", "In", "In", "In", "In", "In", "In", "In", "In", "In", "In", "In", "In", "In", "In", "In", "In", "In", "In", "In", "In", "In", "In", "In", "In", "In", "In", "In", "In", "In", "In", "In", "In", "In", "In", "In", "In", "In", "In", "In", "In", "In", "In", "In", "In", "In", "In", "In", "In", "In", "In", "In", "In", "In", "In", "In", "In", "In", "In", "In", "In", "In", "In", "In", "In", "In", "In", "In", "In", "In", "In", "In", "In", "In"], "positions_A": [[-25.211, 9.368, 24.312], [-25.216, 11.691, 23.083], [-25.204, 11.682, 20.545], [-23.197, 10.515, 18.897], [-25.217, 9.353, 17.52], [-27.223, 12.853, 24.32], [-27.229, 15.177, 23.092], [-27.22, 15.171, 20.554], [-25.2, 14.011, 18.906], [-27.238, 12.846, 17.553], [-29.235, 16.339, 24.331], [-29.242, 18.662, 23.101], [-29.231, 18.661, 20.561], [-27.206, 17.506, 18.912], [-29.259, 16.337, 17.578], [-31.25, 19.825, 24.336], [-31.256, 22.149, 23.106], [-31.244, 22.145, 20.565], [-29.219, 20.991, 18.918], [-31.271, 19.824, 17.569], [-21.19, 9.364, 24.306], [-21.187, 11.69, 23.083], [-21.191, 11.682, 20.544], [-19.185, 10.521, 18.921], [-21.178, 9.356, 17.507], [-23.201, 12.852, 24.305], [-23.203, 15.177, 23.08], [-23.192, 15.166, 20.541], [-21.184, 14.005, 18.9], [-23.2, 12.844, 17.505], [-25.212, 16.342, 24.308], [-25.218, 18.666, 23.08], [-25.2, 18.656, 20.542], [-23.197, 17.485, 18.894], [-25.22, 16.329, 17.507], [-27.225, 19.832, 24.31], [-27.232, 22.155, 23.082], [-27.213, 22.148, 20.544], [-25.215, 20.973, 18.892], [-27.234, 19.816, 17.507], [-17.159, 9.356, 24.326], [-17.155, 11.683, 23.104], [-17.162, 11.677, 20.564], [-15.138, 10.53, 18.936], [-17.157, 9.361, 17.557], [-19.174, 12.842, 24.319], [-19.17, 15.172, 23.106], [-19.176, 15.159, 20.566], [-17.164, 13.997, 18.938], [-19.166, 12.848, 17.524], [-21.191, 16.332, 24.317], [-21.185, 18.662, 23.106], [-21.199, 18.653, 20.568], [-19.196, 17.481, 18.955], [-21.174, 16.334, 17.516], [-23.207, 19.826, 24.312], [-23.2, 22.154, 23.094], [-23.215, 22.148, 20.555], [-21.211, 20.978, 18.95], [-23.187, 19.821, 17.513], [-13.127, 9.356, 24.336], [-13.13, 11.683, 23.116], [-13.126, 11.678, 20.577], [-11.112, 10.518, 18.932], [-13.137, 9.361, 17.543], [-15.145, 12.842, 24.338], [-15.141, 15.171, 23.125], [-15.156, 15.169, 20.586], [-13.141, 14.01, 18.962], [-15.136, 12.852, 17.548], [-17.161, 16.331, 24.339], [-17.154, 18.659, 23.123], [-17.176, 18.663, 20.584], [-15.156, 17.508, 18.974], [-17.155, 16.339, 17.575], [-19.174, 19.821, 24.335], [-19.168, 22.147, 23.113], [-19.184, 22.151, 20.573], [-17.161, 21.004, 18.953], [-19.174, 19.824, 17.582], [0.022, -0.02, 14.568], [-2.023, 6.958, 14.525], [-2.558, 3.79, 14.523], [-3.09, 0.64, 14.533], [-4.573, 10.779, 14.539], [-5.137, 7.612, 14.514], [-5.655, 4.455, 14.54], [-6.215, 1.29, 14.514], [-7.693, 11.435, 14.519], [-8.234, 8.268, 14.587], [-8.768, 5.086, 14.487], [-9.333, 1.905, 14.6], [-10.802, 12.064, 14.606], [-11.338, 8.873, 14.484], [-11.884, 5.693, 14.588], [-12.452, 2.509, 14.595], [-13.912, 12.665, 14.546], [-14.444, 9.485, 14.536], [-15.01, 6.313, 14.603], [-15.562, 3.143, 14.488], [-17.017, 13.284, 14.479], [-17.56, 10.118, 14.603], [-18.858, 12.05, 11.978], [-16.844, 5.074, 11.978], [-1.282, 1.903, 11.978], [-5.859, 12.684, 11.978], [-3.296, 8.879, 11.978], [-3.845, 5.708, 11.978], [-4.394, 2.537, 11.978], [-8.971, 13.319, 11.978], [-6.408, 9.513, 11.978], [-6.957, 6.342, 11.978], [-7.506, 3.171, 11.978], [-8.056, 0.0, 11.978], [-9.52, 10.148, 11.978], [-10.07, 6.976, 11.978], [-10.619, 3.805, 11.978], [-11.168, 0.634, 11.978], [-12.633, 10.782, 11.978], [-13.182, 7.611, 11.978], [-13.731, 4.44, 11.978], [-14.28, 1.268, 11.978], [-15.745, 11.416, 11.978], [-16.294, 8.245, 11.978], [-17.576, 10.148, 9.516], [-15.562, 3.171, 9.516], [0.0, 0.0, 9.516], [-4.577, 10.782, 9.516], [-2.014, 6.976, 9.516], [-2.563, 3.805, 9.516], [-3.112, 0.634, 9.516], [-7.69, 11.416, 9.516], [-5.126, 7.611, 9.516], [-5.676, 4.44, 9.516], [-6.225, 1.268, 9.516], [-10.802, 12.05, 9.516], [-8.239, 8.245, 9.516], [-8.788, 5.074, 9.516], [-9.337, 1.903, 9.516], [-13.914, 12.684, 9.516], [-11.351, 8.879, 9.516], [-11.9, 5.708, 9.516], [-12.45, 2.537, 9.516], [-17.027, 13.319, 9.516], [-14.464, 9.513, 9.516], [-15.013, 6.342, 9.516], [-16.294, 8.245, 7.049], [-14.28, 1.268, 7.049], [-18.858, 12.05, 7.049], [-3.296, 8.879, 7.049], [-16.844, 5.074, 7.049], [-1.282, 1.903, 7.049], [-5.859, 12.684, 7.049], [-6.408, 9.513, 7.049], [-3.845, 5.708, 7.049], [-4.394, 2.537, 7.049], [-8.971, 13.319, 7.049], [-9.52, 10.148, 7.049], [-6.957, 6.342, 7.049], [-7.506, 3.171, 7.049], [-8.056, 0.0, 7.049], [-12.633, 10.782, 7.049], [-10.07, 6.976, 7.049], [-10.619, 3.805, 7.049], [-11.168, 0.634, 7.049], [-15.745, 11.416, 7.049], [-13.182, 7.611, 7.049], [-13.731, 4.44, 7.049]]}}, {"contact_thickness": "5 planes", "contact_strains": [0.012, -0.0202], "area_A2": 224.8, "weight": 0.5, "values": {"electron_barrier_eV": null, "hole_barrier_eV": null, "work_function_of_slab_underside_eV": 3.958, "vacuum_level_change_on_adding_sheet_eV": -0.133, "rigid_work_of_separation_J_per_m2": 0.528, "spacing_between_outer_planes_A": 2.908}, "largest_force_eV_per_A": 0.013, "structure_from_learned_potential": {"cell_A": [[-4.028, 13.953, 0.0], [-16.111, 0.0, 0.0], [0.0, 0.0, 33.855]], "symbols": ["Se", "In", "Se", "In", "Se", "Se", "In", "Se", "In", "Se", "Se", "In", "Se", "In", "Se", "Se", "In", "Se", "In", "Se", "Se", "In", "Se", "In", "Se", "Se", "In", "Se", "In", "Se", "Se", "In", "Se", "In", "Se", "Se", "In", "Se", "In", "Se", "Se", "In", "Se", "In", "Se", "Se", "In", "Se", "In", "Se", "Se", "In", "Se", "In", "Se", "Se", "In", "Se", "In", "Se", "Se", "In", "Se", "In", "Se", "Se", "In", "Se", "In", "Se", "Se", "In", "Se", "In", "Se", "Se", "In", "Se", "In", "Se", "In", "In", "In", "In", "In", "In", "In", "In", "In", "In", "In", "In", "In", "In", "In", "In", "In", "In", "In", "In", "In", "In", "In", "In", "In", "In", "In", "In", "In", "In", "In", "In", "In", "In", "In", "In", "In", "In", "In", "In", "In", "In", "In", "In", "In", "In", "In", "In", "In", "In", "In", "In", "In", "In", "In", "In", "In", "In", "In", "In", "In", "In", "In", "In", "In", "In", "In", "In", "In", "In", "In", "In", "In", "In", "In", "In", "In", "In", "In", "In", "In", "In", "In", "In", "In", "In", "In", "In", "In", "In", "In", "In", "In", "In", "In", "In", "In", "In", "In", "In", "In", "In", "In", "In", "In", "In", "In", "In", "In", "In"], "positions_A": [[-20.092, 4.178, 26.852], [-20.09, 6.505, 25.631], [-20.093, 6.505, 23.093], [-18.085, 5.336, 21.467], [-20.094, 4.189, 20.062], [-22.103, 7.668, 26.855], [-22.105, 9.991, 25.628], [-22.116, 10.002, 23.09], [-20.106, 8.834, 21.48], [-22.108, 7.674, 20.086], [-24.114, 11.159, 26.852], [-24.12, 13.481, 25.62], [-24.13, 13.491, 23.082], [-22.106, 12.342, 21.47], [-24.123, 11.161, 20.112], [-26.129, 14.646, 26.848], [-26.134, 16.971, 25.621], [-26.137, 16.969, 23.082], [-24.109, 15.826, 21.455], [-26.142, 14.65, 20.102], [-16.062, 4.184, 26.847], [-16.065, 6.506, 25.614], [-16.059, 6.507, 23.075], [-14.039, 5.343, 21.442], [-16.061, 4.178, 20.069], [-18.073, 7.67, 26.845], [-18.08, 9.992, 25.614], [-18.072, 9.996, 23.075], [-16.038, 8.839, 21.451], [-18.08, 7.667, 20.096], [-20.088, 11.155, 26.844], [-20.093, 13.481, 25.621], [-20.08, 13.483, 23.082], [-18.046, 12.331, 21.451], [-20.098, 11.158, 20.097], [-22.106, 14.642, 26.846], [-22.106, 16.972, 25.629], [-22.097, 16.969, 23.09], [-20.074, 15.812, 21.461], [-22.107, 14.654, 20.073], [-12.035, 4.179, 26.848], [-12.038, 6.504, 25.621], [-12.037, 6.507, 23.081], [-10.034, 5.347, 21.442], [-12.034, 4.175, 20.048], [-14.051, 7.665, 26.847], [-14.053, 9.993, 25.627], [-14.041, 9.993, 23.088], [-12.035, 8.823, 21.443], [-14.049, 7.664, 20.051], [-16.069, 11.155, 26.846], [-16.066, 13.483, 25.625], [-16.051, 13.487, 23.086], [-14.052, 12.304, 21.445], [-16.063, 11.149, 20.05], [-18.08, 14.646, 26.846], [-18.079, 16.973, 25.62], [-18.065, 16.977, 23.081], [-16.064, 15.799, 21.437], [-18.075, 14.64, 20.052], [-8.007, 4.177, 26.848], [-8.007, 6.506, 25.63], [-8.011, 6.496, 23.09], [-5.995, 5.339, 21.46], [-8.012, 4.185, 20.068], [-10.022, 7.664, 26.852], [-10.021, 9.994, 25.637], [-10.03, 9.991, 23.098], [-8.031, 8.812, 21.479], [-10.02, 7.671, 20.054], [-12.037, 11.156, 26.854], [-12.036, 13.482, 25.632], [-12.05, 13.489, 23.092], [-10.058, 12.307, 21.481], [-12.033, 11.151, 20.058], [-14.05, 14.646, 26.851], [-14.051, 16.97, 25.622], [-14.062, 16.98, 23.082], [-12.065, 15.811, 21.466], [-14.045, 14.637, 20.057], [0.014, -0.002, 16.998], [-2.005, 6.977, 17.156], [-2.533, 3.806, 17.017], [-3.118, 0.622, 17.064], [-4.577, 10.782, 17.137], [-5.108, 7.603, 17.1], [-5.67, 4.42, 16.99], [-6.232, 1.263, 17.159], [-7.688, 11.405, 17.148], [-8.226, 8.225, 16.965], [-8.786, 5.059, 17.111], [-9.346, 1.903, 17.069], [-10.802, 12.046, 17.002], [-11.344, 8.869, 17.02], [-11.894, 5.722, 17.063], [-12.46, 2.542, 17.01], [-13.915, 12.686, 16.987], [-14.446, 9.537, 17.077], [-15.017, 6.35, 17.029], [-15.548, 3.167, 17.127], [-17.008, 13.326, 17.081], [-17.576, 10.149, 16.986], [-18.858, 12.05, 14.494], [-16.844, 5.074, 14.494], [-1.282, 1.903, 14.494], [-5.859, 12.684, 14.494], [-3.296, 8.879, 14.494], [-3.845, 5.708, 14.494], [-4.394, 2.537, 14.494], [-8.971, 13.319, 14.494], [-6.408, 9.513, 14.494], [-6.957, 6.342, 14.494], [-7.506, 3.171, 14.494], [-8.056, 0.0, 14.494], [-9.52, 10.148, 14.494], [-10.07, 6.976, 14.494], [-10.619, 3.805, 14.494], [-11.168, 0.634, 14.494], [-12.633, 10.782, 14.494], [-13.182, 7.611, 14.494], [-13.731, 4.44, 14.494], [-14.28, 1.268, 14.494], [-15.745, 11.416, 14.494], [-16.294, 8.245, 14.494], [-17.576, 10.148, 11.983], [-15.562, 3.171, 11.983], [0.0, 0.0, 11.983], [-4.577, 10.782, 11.983], [-2.014, 6.976, 11.983], [-2.563, 3.805, 11.983], [-3.112, 0.634, 11.983], [-7.69, 11.416, 11.983], [-5.126, 7.611, 11.983], [-5.676, 4.44, 11.983], [-6.225, 1.268, 11.983], [-10.802, 12.05, 11.983], [-8.239, 8.245, 11.983], [-8.788, 5.074, 11.983], [-9.337, 1.903, 11.983], [-13.914, 12.684, 11.983], [-11.351, 8.879, 11.983], [-11.9, 5.708, 11.983], [-12.45, 2.537, 11.983], [-17.027, 13.319, 11.983], [-14.464, 9.513, 11.983], [-15.013, 6.342, 11.983], [-16.294, 8.245, 9.492], [-14.28, 1.268, 9.492], [-18.858, 12.05, 9.492], [-3.296, 8.879, 9.492], [-16.844, 5.074, 9.492], [-1.282, 1.903, 9.492], [-5.859, 12.684, 9.492], [-6.408, 9.513, 9.492], [-3.845, 5.708, 9.492], [-4.394, 2.537, 9.492], [-8.971, 13.319, 9.492], [-9.52, 10.148, 9.492], [-6.957, 6.342, 9.492], [-7.506, 3.171, 9.492], [-8.056, 0.0, 9.492], [-12.633, 10.782, 9.492], [-10.07, 6.976, 9.492], [-10.619, 3.805, 9.492], [-11.168, 0.634, 9.492], [-15.745, 11.416, 9.492], [-13.182, 7.611, 9.492], [-13.731, 4.44, 9.492], [-15.013, 6.342, 7.0], [-17.027, 13.319, 7.0], [-17.576, 10.148, 7.0], [-2.014, 6.976, 7.0], [-15.562, 3.171, 7.0], [0.0, 0.0, 7.0], [-4.577, 10.782, 7.0], [-5.126, 7.611, 7.0], [-2.563, 3.805, 7.0], [-3.112, 0.634, 7.0], [-7.69, 11.416, 7.0], [-8.239, 8.245, 7.0], [-5.676, 4.44, 7.0], [-6.225, 1.268, 7.0], [-10.802, 12.05, 7.0], [-11.351, 8.879, 7.0], [-8.788, 5.074, 7.0], [-9.337, 1.903, 7.0], [-13.914, 12.684, 7.0], [-14.464, 9.513, 7.0], [-11.9, 5.708, 7.0], [-12.45, 2.537, 7.0]]}, "structure_after_dft": {"cell_A": [[-4.028, 13.953, 0.0], [-16.111, 0.0, 0.0], [0.0, 0.0, 33.855]], "symbols": ["Se", "In", "Se", "In", "Se", "Se", "In", "Se", "In", "Se", "Se", "In", "Se", "In", "Se", "Se", "In", "Se", "In", "Se", "Se", "In", "Se", "In", "Se", "Se", "In", "Se", "In", "Se", "Se", "In", "Se", "In", "Se", "Se", "In", "Se", "In", "Se", "Se", "In", "Se", "In", "Se", "Se", "In", "Se", "In", "Se", "Se", "In", "Se", "In", "Se", "Se", "In", "Se", "In", "Se", "Se", "In", "Se", "In", "Se", "Se", "In", "Se", "In", "Se", "Se", "In", "Se", "In", "Se", "Se", "In", "Se", "In", "Se", "In", "In", "In", "In", "In", "In", "In", "In", "In", "In", "In", "In", "In", "In", "In", "In", "In", "In", "In", "In", "In", "In", "In", "In", "In", "In", "In", "In", "In", "In", "In", "In", "In", "In", "In", "In", "In", "In", "In", "In", "In", "In", "In", "In", "In", "In", "In", "In", "In", "In", "In", "In", "In", "In", "In", "In", "In", "In", "In", "In", "In", "In", "In", "In", "In", "In", "In", "In", "In", "In", "In", "In", "In", "In", "In", "In", "In", "In", "In", "In", "In", "In", "In", "In", "In", "In", "In", "In", "In", "In", "In", "In", "In", "In", "In", "In", "In", "In", "In", "In", "In", "In", "In", "In", "In", "In", "In", "In", "In", "In"], "positions_A": [[-20.085, 4.185, 26.803], [-20.083, 6.512, 25.587], [-20.085, 6.519, 23.047], [-18.075, 5.362, 21.411], [-20.081, 4.202, 19.992], [-22.1, 7.67, 26.809], [-22.093, 9.998, 25.595], [-22.11, 10.013, 23.057], [-20.096, 8.857, 21.444], [-22.096, 7.693, 20.036], [-24.11, 11.161, 26.812], [-24.108, 13.486, 25.588], [-24.121, 13.504, 23.049], [-22.094, 12.359, 21.439], [-24.11, 11.174, 20.076], [-26.127, 14.646, 26.803], [-26.123, 16.971, 25.576], [-26.126, 16.979, 23.035], [-24.096, 15.843, 21.409], [-26.12, 14.649, 20.051], [-16.057, 4.2, 26.776], [-16.058, 6.527, 25.554], [-16.041, 6.52, 23.014], [-14.025, 5.358, 21.367], [-16.06, 4.208, 19.986], [-18.066, 7.684, 26.793], [-18.074, 10.006, 25.562], [-18.055, 10.009, 23.023], [-16.023, 8.852, 21.382], [-18.082, 7.699, 20.034], [-20.078, 11.167, 26.805], [-20.09, 13.488, 25.567], [-20.064, 13.499, 23.027], [-18.033, 12.344, 21.378], [-20.097, 11.176, 20.041], [-22.094, 14.654, 26.804], [-22.102, 16.976, 25.573], [-22.084, 16.985, 23.032], [-20.064, 15.829, 21.381], [-22.105, 14.66, 20.005], [-12.034, 4.191, 26.768], [-12.032, 6.522, 25.553], [-12.017, 6.508, 23.011], [-10.005, 5.351, 21.376], [-12.016, 4.195, 19.96], [-14.042, 7.684, 26.782], [-14.047, 10.008, 25.554], [-14.02, 9.999, 23.013], [-12.014, 8.826, 21.372], [-14.036, 7.679, 19.96], [-16.059, 11.176, 26.775], [-16.07, 13.497, 25.542], [-16.033, 13.494, 23.001], [-14.034, 12.309, 21.358], [-16.053, 11.157, 19.956], [-18.074, 14.668, 26.77], [-18.079, 16.99, 25.539], [-18.051, 16.984, 22.999], [-16.054, 15.805, 21.35], [-18.071, 14.652, 19.95], [-8.004, 4.176, 26.793], [-8.001, 6.507, 25.583], [-7.996, 6.503, 23.042], [-5.981, 5.352, 21.407], [-7.987, 4.185, 19.996], [-10.018, 7.671, 26.798], [-10.014, 10.003, 25.592], [-10.023, 9.993, 23.051], [-8.019, 8.823, 21.438], [-9.994, 7.675, 19.978], [-12.038, 11.169, 26.793], [-12.031, 13.494, 25.575], [-12.045, 13.493, 23.035], [-10.041, 12.317, 21.449], [-12.001, 11.16, 19.98], [-14.056, 14.658, 26.771], [-14.045, 16.984, 25.549], [-14.05, 16.979, 23.008], [-12.043, 15.815, 21.408], [-14.021, 14.649, 19.966], [0.01, 0.009, 17.041], [-2.013, 6.976, 17.134], [-2.552, 3.802, 17.082], [-3.124, 0.615, 17.09], [-4.587, 10.778, 17.123], [-5.114, 7.596, 17.118], [-5.679, 4.414, 17.045], [-6.235, 1.265, 17.135], [-7.698, 11.405, 17.139], [-8.228, 8.228, 17.046], [-8.788, 5.07, 17.11], [-9.354, 1.915, 17.1], [-10.812, 12.048, 17.084], [-11.338, 8.871, 17.06], [-11.895, 5.738, 17.12], [-12.469, 2.552, 17.039], [-13.925, 12.685, 17.032], [-14.433, 9.549, 17.122], [-15.017, 6.367, 17.058], [-15.561, 3.178, 17.132], [-17.012, 13.34, 17.126], [-17.573, 10.164, 17.042], [-18.858, 12.05, 14.523], [-16.844, 5.074, 14.523], [-1.282, 1.903, 14.523], [-5.859, 12.684, 14.523], [-3.296, 8.879, 14.523], [-3.845, 5.708, 14.523], [-4.394, 2.537, 14.523], [-8.971, 13.319, 14.523], [-6.408, 9.513, 14.523], [-6.957, 6.342, 14.523], [-7.506, 3.171, 14.523], [-8.056, 0.0, 14.523], [-9.52, 10.148, 14.523], [-10.07, 6.976, 14.523], [-10.619, 3.805, 14.523], [-11.168, 0.634, 14.523], [-12.633, 10.782, 14.523], [-13.182, 7.611, 14.523], [-13.731, 4.44, 14.523], [-14.28, 1.268, 14.523], [-15.745, 11.416, 14.523], [-16.294, 8.245, 14.523], [-17.576, 10.148, 12.02], [-15.562, 3.171, 12.02], [0.0, 0.0, 12.02], [-4.577, 10.782, 12.02], [-2.014, 6.976, 12.02], [-2.563, 3.805, 12.02], [-3.112, 0.634, 12.02], [-7.69, 11.416, 12.02], [-5.126, 7.611, 12.02], [-5.676, 4.44, 12.02], [-6.225, 1.268, 12.02], [-10.802, 12.05, 12.02], [-8.239, 8.245, 12.02], [-8.788, 5.074, 12.02], [-9.337, 1.903, 12.02], [-13.914, 12.684, 12.02], [-11.351, 8.879, 12.02], [-11.9, 5.708, 12.02], [-12.45, 2.537, 12.02], [-17.027, 13.319, 12.02], [-14.464, 9.513, 12.02], [-15.013, 6.342, 12.02], [-16.294, 8.245, 9.57], [-14.28, 1.268, 9.57], [-18.858, 12.05, 9.57], [-3.296, 8.879, 9.57], [-16.844, 5.074, 9.57], [-1.282, 1.903, 9.57], [-5.859, 12.684, 9.57], [-6.408, 9.513, 9.57], [-3.845, 5.708, 9.57], [-4.394, 2.537, 9.57], [-8.971, 13.319, 9.57], [-9.52, 10.148, 9.57], [-6.957, 6.342, 9.57], [-7.506, 3.171, 9.57], [-8.056, 0.0, 9.57], [-12.633, 10.782, 9.57], [-10.07, 6.976, 9.57], [-10.619, 3.805, 9.57], [-11.168, 0.634, 9.57], [-15.745, 11.416, 9.57], [-13.182, 7.611, 9.57], [-13.731, 4.44, 9.57], [-15.013, 6.342, 7.102], [-17.027, 13.319, 7.102], [-17.576, 10.148, 7.102], [-2.014, 6.976, 7.102], [-15.562, 3.171, 7.102], [0.0, 0.0, 7.102], [-4.577, 10.782, 7.102], [-5.126, 7.611, 7.102], [-2.563, 3.805, 7.102], [-3.112, 0.634, 7.102], [-7.69, 11.416, 7.102], [-8.239, 8.245, 7.102], [-5.676, 4.44, 7.102], [-6.225, 1.268, 7.102], [-10.802, 12.05, 7.102], [-11.351, 8.879, 7.102], [-8.788, 5.074, 7.102], [-9.337, 1.903, 7.102], [-13.914, 12.684, 7.102], [-14.464, 9.513, 7.102], [-11.9, 5.708, 7.102], [-12.45, 2.537, 7.102]]}}], "notes_on_the_results": {"why_null": "Values of electron_barrier_eV and hole_barrier_eV that aren't known to be sound are left out.", "notes": ["the sheet is polar, so its ionisation energy and affinity are those of the side that faces the contact; on the free sheet's far side the vacuum level differs from that side's by −1.36 eV, in r²SCAN+rVV10"]}, "run_times": ["starting structure from the learned potential PET-MAD, 2 runs (168 to 190 atoms): 43 to 49 s each on 16 vCPUs (AMD EPYC).", "r²SCAN+rVV10 relaxation in our DFT code, 2 runs (168 to 190 atoms): 1,378 to 2,715 s each on 60 vCPUs (AMD EPYC).", "r²SCAN+rVV10 single point in our DFT code, 2 runs (168 to 190 atoms): 266 to 363 s each on 60 vCPUs (AMD EPYC).", "r²SCAN+rVV10 single points on the whole and its two parts in our DFT code, 2 runs (168 to 190 atoms): 862 to 1,010 s each on 60 vCPUs (AMD EPYC).", "single point in r²SCAN+rVV10, in our DFT code, 2 runs (88 to 110 atoms): 93 to 153 s each on 32 vCPUs (AMD EPYC, Intel Xeon)."]}